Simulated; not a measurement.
{"formula": "CsPb2Cl5", "space_group": "I4/mcm", "property": "orbital make-up of the electronic states", "method": {"name": "r²SCAN+rVV10, with Löwdin's projections of the states", "program": "our DFT code", "known_error": "In our tests on 61 crystals, our DFT code and VASP agreed within 0.05 eV on a centre and 1 point on a share nine times in ten, but another choice of orbitals often changes a share by 10 to 60% of itself, and typically moves a centre by 0.1 eV, or by 0.3 for an early metal's d and 0.7 for a metal's p."}, "notes": ["Our DFT code projects the states on free atoms' orbitals, made orthogonal by Löwdin's method, and our own script averages over energy, so counts and shares are approximate.", "A shell's centre is the mean energy of the middle 80% of its filled states, over all its element's atoms, and its marks are the means around their 10% and 90% points. Its count includes its share of the bonds, so a formally empty shell has one too.", "Energies are from the valence-band top, and states are counted down to −17 eV. A shell may have gaps between its marks, so its centre is a mean and needn't be a level. Weight in a distant band can pull a mark far out, and the centre too.", "The shares of the highest filled and the lowest empty state are means over any states that are degenerate with them. Those within 0.3 eV can differ, since a flatter band nearby can outweigh that state.", "The rest of the states lies in shells that aren't named, such as most elements' outer s, or in no orbital, as between the atoms. Most metals' empty p shells aren't projected on, so their neighbours' counts and shares take in part of that weight.", "The empty d shell of Cs isn't projected on, so the other atoms' shares take in part of that weight.", "These states are calculated without spin–orbit coupling, which would split Cs 5p and Pb 6p.", "The remaining notes are on the crystal's structure and ground state.", "Without spin–orbit coupling, the gap in r²SCAN+rVV10 of a halide of Tl or Pb is typically about 10% too narrow.", "With spin–orbit coupling a gap in r²SCAN+rVV10 is usually too narrow, so it needn't be nearer the real one than the gap without."], "values": {"filled_shells": {"Cs 5p": {"electrons_per_atom": 6.0, "centre_eV": -5.98, "lower_mark_eV": -6.1, "upper_mark_eV": -5.5}, "Pb 6s": {"electrons_per_atom": 2.0, "centre_eV": -5.73, "lower_mark_eV": -7.2, "upper_mark_eV": -0.4}, "Pb 6p": {"electrons_per_atom": 1.3, "centre_eV": null, "lower_mark_eV": null, "upper_mark_eV": -1.4}, "Cl 3p": {"electrons_per_atom": 5.5, "centre_eV": -1.42, "lower_mark_eV": -3.1, "upper_mark_eV": -0.5}}, "shares_within_0.3_eV_of_the_valence_band_top_percent": {"Cl 3p": 80, "Pb 6s": 17, "Pb 6p": 2, "the rest": 1}, "shares_within_0.3_eV_of_the_conduction_band_bottom_percent": {"Pb 6p": 78, "Cl 3p": 10, "the rest": 12}, "shares_of_the_highest_filled_state_percent": {"Cl 3p": 80, "Pb 6s": 17, "Pb 6p": 2, "the rest": 1}, "shares_of_the_lowest_empty_state_percent": {"Pb 6p": 93, "Cl 3p": 2, "the rest": 5}}, "structure": {"cell": {"a": 8.083, "c": 14.506}, "sites": [["Cs", "4a", 0, 0, 0.25], ["Pb", "8h", 0.1651, 0.6651, 0], ["Cl", "4c", 0, 0, 0], ["Cl", "16l", 0.1537, 0.6537, 0.3725]], "relaxed_in": "r²SCAN+rVV10", "starting_structure": "a measured one from the Crystallography Open Database"}, "ground_state": {"method": "r²SCAN+rVV10", "program": "our DFT code", "energy_above_hull_meV_per_atom": 0, "magnetic_order": "none"}, "notes_on_the_results": {"notes": ["Part of Pb 6p lies far down, among the s bands, which pull its lower mark down to −13.9 eV, and can pull its centre too, which comes out at −4.16 eV, so neither is given as a value.", "The highest energy at which Cs 5p holds most of the states is −5.82 eV, and the next band begins 2.60 eV above that."]}, "run_times": {"this_property": ["Our DFT code, r²SCAN+rVV10 single point with density of states (16 atoms, 4×4×4 k-mesh, 8×8×8 k-mesh for the density of states): 24 s on 16 vCPUs (AMD EPYC)."]}}